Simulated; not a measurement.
{"formula": "Sc2Cu3Ga", "space_group": "Fmmm", "property": "orbital make-up of the electronic states", "method": {"name": "r²SCAN, with Löwdin's projections of the states", "program": "our DFT code", "known_error": "In our tests on 61 crystals, our DFT code and VASP agreed within 0.05 eV on a centre and 1 point on a share nine times in ten, but another choice of orbitals often changes a share by 10 to 60% of itself, and typically moves a centre by 0.1 eV, or by 0.3 for an early metal's d and 0.7 for a metal's p."}, "notes": ["Our DFT code projects the states on free atoms' orbitals, made orthogonal by Löwdin's method, and our own script averages over energy, so counts and shares are approximate.", "A shell's centre is the mean energy of the middle 80% of its filled states, over all its element's atoms, and its marks are the means around their 10% and 90% points. Its count includes its share of the bonds, so a formally empty shell has one too.", "Energies are from the Fermi level, and states are counted down to −12 eV, or −17 for Sc 3d, Ga 4s and Ga 4p. A shell may have gaps between its marks, so its centre is a mean and needn't be a level. Weight in a distant band can pull a mark far out, and the centre too.", "Densities of states are of both spins, and are converged to about 5%, except beside narrow peaks and in dips. Those at the Fermi level are averaged over about 0.1 eV, so beside a steep edge they take in its tail.", "The rest of the states lies in shells that aren't named, such as most elements' outer s, or in no orbital, as between the atoms. Most metals' empty p shells aren't projected on, so their neighbours' counts and shares take in part of that weight.", "The d shell of Sc is wide enough to take in part of the neighbours' states, so its weight in the filled states and at the Fermi level can be too high."], "values": {"filled_shells": {"Sc 3d": {"electrons_per_atom": 1.9, "centre_eV": -1.95, "lower_mark_eV": -4.8, "upper_mark_eV": -0.2}, "Cu 3d": {"electrons_per_atom": 9.7, "centre_eV": -3.16, "lower_mark_eV": -3.9, "upper_mark_eV": -2.3}, "Ga 4s": {"electrons_per_atom": 1.3, "centre_eV": -6.63, "lower_mark_eV": -8.3, "upper_mark_eV": -2.1}, "Ga 4p": {"electrons_per_atom": 2.9, "centre_eV": -2.53, "lower_mark_eV": -5.2, "upper_mark_eV": -0.4}}, "states_at_the_fermi_level_per_eV_per_atom": 0.6, "mean_states_per_eV_per_atom_in_ranges_from_the_fermi_level": {"−1.5 to 0 eV": 0.56, "−0.3 to 0 eV": 0.72, "0 to 0.3 eV": 0.48, "0 to 1.5 eV": 0.62}, "shares_at_the_fermi_level_percent": {"Sc 3d": 48, "Ga 4p": 18, "Cu 3d": 9, "Ga 4s": 1, "the rest": 25}, "states_at_the_fermi_level_per_eV_per_atom_of_its_element": {"Sc 3d": 0.86, "Cu 3d": 0.1, "Ga 4s": 0.031, "Ga 4p": 0.65}}, "structure": {"cell": {"a": 6.128, "b": 8.456, "c": 14.671}, "sites": [["Sc", "8f", 0.25, 0.25, 0.25], ["Sc", "8g", 0.2447, 0, 0], ["Cu", "8i", 0, 0, 0.1669], ["Cu", "16m", 0, 0.2494, 0.4168], ["Ga", "8i", 0, 0, 0.3341]], "relaxed_in": "r²SCAN", "starting_structure": "a calculated one from the Alexandria database"}, "ground_state": {"method": "r²SCAN", "program": "our DFT code", "energy_above_hull_meV_per_atom": 55, "magnetic_order": "none"}, "notes_on_the_results": {"notes": ["Within 1.5 eV of the Fermi level the density of states, per eV and atom and averaged over about 0.1 eV, is highest (0.81) at +0.75 eV. It stays above half of that from −1.48 to +1.48 eV. Within 1.5 eV of the Fermi level it is lowest (0.39) at the upper end of that range."]}, "run_times": {"this_property": ["Our DFT code, r²SCAN single point with density of states (12 atoms, 8×8×8 k-mesh, 14×14×14 k-mesh for the density of states): 63 s on 16 vCPUs (Intel Xeon)."]}}